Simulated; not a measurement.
{"formula": "LiB3O5", "space_group": "Pna2_1", "property": "elastic stiffness", "method": {"name": "r²SCAN, from the stresses under strains of about 1% with the atoms relaxed, at 0 K", "program": "dft", "known_error": "In our tests of r²SCAN on semiconductors and insulators without moments, the bulk modulus was typically 6% from the measured one (167 crystals), and the shear modulus 4%, mostly too high (57)."}, "notes": ["The constants are the independent ones, in Voigt's notation, with x along a and y in the plane of a and b.", "The first three moduli are a polycrystal's, as Hill's means of Reuss's and Voigt's bounds, and they give the sound speeds and the Debye temperature. The hydrostatic bulk modulus is a single crystal's, in the limit of zero pressure. The minimum conductivity is Cahill's estimate of what vibrations alone would carry in the same solid fully disordered, at high temperature, and isn't the crystal's.", "An elastically stable crystal can still have unstable vibrations.", "The remaining notes are on the crystal's structure and ground state.", "The gap in r²SCAN is typically 20 to 30% too narrow, by our tests."], "structure": {"cell": {"a": 8.383, "b": 7.346, "c": 5.188}, "sites": [["Li", "4a", 0.0826, 0.0685, 0], ["B", "4a", 0.0093, 0.6647, 0.1368], ["B", "4a", 0.1575, 0.7486, 0.7591], ["B", "4a", 0.195, 0.4422, 0.9407], ["O", "4a", 0.0589, 0.7986, 0.963], ["O", "4a", 0.0854, 0.5033, 0.1412], ["O", "4a", 0.1164, 0.2941, 0.7934], ["O", "4a", 0.1601, 0.8733, 0.5637], ["O", "4a", 0.2405, 0.5901, 0.7596]], "relaxed_in": "r²SCAN", "starting_structure": "a measured one from the Crystallography Open Database"}, "values": {"bulk_modulus_GPa": 88.2, "shear_modulus_GPa": 49.3, "young_modulus_GPa": 125, "poisson_ratio": 0.26, "elastically_stable": true, "elastic_constants_GPa": {"C11": 113, "C12": 41.4, "C13": 75.7, "C22": 191, "C23": 74.3, "C33": 122, "C44": 73.9, "C55": 87.6, "C66": 42.3}, "density_g_per_cm3": 2.48, "hydrostatic_bulk_modulus_GPa": 86.5, "bulk_modulus_bounds_GPa": [86.5, 89.9], "shear_modulus_bounds_GPa": [42.1, 56.4], "universal_anisotropy_index": 1.8, "bulk_over_shear_modulus": 1.79, "young_moduli_along_x_y_z_GPa": [66.3, 146, 58.9], "linear_compressibilities_along_x_y_z_per_TPa": [5.9, 2.86, 2.8], "longitudinal_sound_speed_km_per_s": 7.88, "transverse_sound_speed_km_per_s": 4.46, "mean_sound_speed_km_per_s": 4.95, "debye_temperature_K": 712, "minimum_lattice_thermal_conductivity_W_per_m_K": 2.2}, "measured": ["Measured: density 2.478 g/cm³ (single crystal).", "Measured: density 2.474 g/cm³ (single crystal).", "Measured: density 2.47 g/cm³ (298 K)."], "ground_state": {"method": "r²SCAN", "program": "dft", "energy_above_hull_meV_per_atom": 0, "magnetic_order": "none"}, "run_times": {"this_property": ["r²SCAN relaxation in a fixed cell for the elastic constants, 7 runs (36 atoms, 60 k-points): from 11 s (1 step) to 32 s (6 steps) on 16 vCPUs (AMD EPYC), summing to 2.9 min."]}}